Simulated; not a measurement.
{"formula": "La2NiO4", "space_group": "Cmce", "property": "a calculation that gave no result", "of": {"calculation": "a search for hops corrected by DFT", "settings": {"ion": "O", "by": "vacancy", "directions": 1}}, "method": {"name": "a search for hops corrected by DFT, for the crystal as relaxed in r²SCAN+U (U = 2.4 eV on Ni)", "program": "UPET 0.3.1, and the DFT code"}, "notes": ["The remaining notes are on the crystal's structure and ground state.", "In our tests on oxides of divalent Mn or Ni, the gap in r²SCAN with a U was mostly too narrow, by up to 1.8 eV.", "r²SCAN+U can choose the wrong magnetic order, or give one to a crystal that really has none."], "structure": {"cell": {"a": 5.475, "b": 12.444, "c": 5.609}, "sites": [["La", "8f", 0, 0.1366, 0.4874], ["Ni", "4a", 0, 0, 0], ["O", "8e", 0.25, 0.4865, 0.25], ["O", "8f", 0, 0.1778, 0.0527]], "relaxed_in": "r²SCAN+U (U = 2.4 eV on Ni)", "starting_structure": "a measured one from the Crystallography Open Database"}, "ground_state": {"method": "r²SCAN+U", "program": "dft", "energy_above_hull_meV_per_atom": 10, "magnetic_order": "antiferromagnetic"}, "notes_on_the_results": {"notes": ["No barrier is given for O by vacancies, since DFT didn't settle the saddle in 10 steps from the learned potential's structure. The search ran in the learned potential PET-OMat, in a supercell of 84 atoms that repeats every 11.2 Å, with the crystal's lattice held. The vacancy is made by removing O²⁻, against a uniform background charge. As the potential relaxes it in this supercell, without DFT, the vacancy is lowest at O1. It is 0.76 eV higher at O2. In r²SCAN+U, O1 is the lowest, and O2 is 0.55 eV higher. Energies are counted from the vacancy's lowest form, and the potential's values, in the same supercell, are in brackets. Those values and all of the potential's other figures below come from structures that the potential relaxed and DFT didn't. The vacancy's hops calculated in r²SCAN+U are one from O2 to O2, of 3.33 Å in the bc plane, with its saddle at 0.84 eV (1.24); one from O1 to O1, of 2.74 Å along a, at 0.86 eV (1.23); one from O1 to O2, of 2.96 Å, at 0.96 eV (1.20); one from O2 to O2, of 3.33 Å, at 1.00 eV (1.24); one from O2 to O2, of 3.52 Å in the ac plane, at 1.21 eV (1.16). DFT's steps broke off before they had settled the saddle at 0.84 eV, so that energy is only the last step's, and is no result. The potential's own energies, on structures that it relaxed and DFT didn't, give 1.16 eV in this supercell. Taken as they stand, DFT's give a path along c at 0.84 eV. That figure comes from a run that broke down, so it is no result. The potential's own figures are also in doubt, since the vacancy's forms shift against each other by 0.20 eV between supercells of 84 and 252 atoms. Within one search, any second potential only recalculates the energies, with no atom moved, and its figures aren't given here."]}, "run_times": {"this_calculation": ["The learned potential PET-OMat, relaxations and nudged elastic bands for a vacancy's hops, then single points of the smaller cell in MACE-MPA-0 (83 atoms, at least 8 paths, minima and saddles relaxed again with 251 atoms): 11 min on 16 vCPUs (AMD EPYC).", "The learned potential PET-OMat, finite-difference Hessian to precondition DFT's steps, 7 runs (83 atoms): 42 to 71 s each on 4 vCPUs (AMD EPYC), summing to 6.7 min.", "r²SCAN+U single point, 35 runs (83 atoms, 1 k-point, spin-polarised, charged cell): 24 to 46 s each on 16 vCPUs (AMD EPYC), summing to 17 min.", "Together these used 8.0 vCPU-hours."]}}